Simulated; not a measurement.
{"formula": "GeS2", "space_group": "Fdd2", "property": "piezoelectric response", "method": {"name": "r²SCAN+rVV10, from the Berry phases and stresses of strained cells, the Born charges and the vibrations at Γ, at 0 K, with the response to a field in r²SCAN", "program": "dft", "known_error": "In our tests of r²SCAN on three crystals like wurtzite, d₃₃ was 2 to 20% from the measured one, and a soft crystal's coefficients, or those whose electrons' and atoms' parts largely cancel, can be much further off."}, "notes": ["The coefficients are the independent ones of one domain, in Voigt's notation, with x along a and y in the plane of a and b. e is for a held strain, and d for a free crystal. Both change sign in the inverted crystal.", "The remaining notes are on the crystal's structure and ground state.", "The gap in r²SCAN+rVV10 is typically 20 to 30% too narrow, by our tests."], "structure": {"cell": {"a": 11.762, "b": 22.524, "c": 6.885}, "sites": [["Ge", "8a", 0, 0, 0], ["Ge", "16b", 0.1243, 0.1124, 0.2664], ["S", "16b", 0.0497, 0.4258, 0.3032], ["S", "16b", 0.0595, 0.3716, 0.8175], ["S", "16b", 0.0908, 0.2712, 0.4115]], "relaxed_in": "r²SCAN+rVV10", "starting_structure": "a calculated one from the Materials Project"}, "values": {"largest_longitudinal_e_C_per_m2": 0.09, "largest_longitudinal_d_pC_per_N": 3.2, "largest_shear_d_pC_per_N": 8.7, "size_of_hydrostatic_d_pC_per_N": 2.4, "largest_longitudinal_g_mV_m_per_N": 51.8, "largest_thickness_coupling_k2_percent": 0.4, "largest_shear_thickness_coupling_k2_percent": 0.8, "largest_clamped_film_e31f_C_per_m2": 0.08, "largest_harvesting_figure_GPa": 0.13, "e_C_per_m2": {"e15": -0.03, "e24": -0.07, "e31": -0.13, "e32": 0.04, "e33": -0.07}, "d_pC_per_N": {"d15": -1.3, "d24": -8.7, "d31": -2.1, "d32": 1.1, "d33": -1.3}, "elastic_constants_GPa": {"C11": 56.0, "C12": 12.4, "C13": 19.6, "C22": 72.4, "C23": 7.5, "C33": 23.4, "C44": 7.6, "C55": 20.4, "C66": 17.8}}, "ground_state": {"method": "r²SCAN+rVV10", "program": "dft", "energy_above_hull_meV_per_atom": 6, "magnetic_order": "none"}, "notes_on_the_results": {"notes": ["The longitudinal e is largest in size along (x, y, z) = (0.69, 0.00, 0.72), at −0.09 C/m². Of that, −0.21 comes from the electrons with the atoms held, and +0.12 from the atoms' shifts, to which the vibration at 370 cm⁻¹ (77% S and 23% Ge, by kinetic energy) gives +0.20.", "A plate's most nearly longitudinal thickness vibration has a coupling k² of up to 0.4%, with the plate's normal along c. Along it, the static permittivity with the cell held is 5.3, and the stiffness against stretching is 23 GPa. A shear thickness vibration's k² is up to 0.8%, with the normal along b. Its motion is along (x, y, z) = (0.00, 0.00, 1.00), with an e of 0.07 C/m² in size and a stiffness at zero field of 7.6 GPa. The static permittivity along that normal is 8.5.", "In a film that its substrate holds in the plane, the transverse coefficient e₃₁,f, which is the charge on its faces for a stretch in the plane, is up to 0.08 C/m² in size, with the film's normal along (x, y, z) = (0.18, 0.00, 0.98). With that normal, e₃₁,f is −0.08 C/m² for a stretch along (x, y, z) = (0.98, 0.00, −0.18), against +0.06 for one across that. Of the −0.08, +0.06 comes from the electrons with the atoms held, and −0.14 from the atoms' shifts, to which the vibration at 373 cm⁻¹ (77% S and 23% Ge, by kinetic energy) gives −0.22. The harvesting figure e₃₁,f²/ε is up to 0.13 GPa, with the normal along c, where the film's relative permittivity is 5.3.", "In size, the largest longitudinal d is 3.2 pC/N, along (x, y, z) = (0.00, 0.77, 0.64). The largest voltage coefficient g of a plate with electrodes on its faces, which is d over the free crystal's permittivity, both along its normal, is 51.8 mV m/N, along (x, y, z) = (0.00, 0.69, 0.72). The largest shear coefficient of any cut is 8.7 pC/N in size, with the field along b, and the shear in a plane that contains the field. The hydrostatic coefficient, which is the polarisation that an equal pressure on all sides gives, is 2.4 pC/N in size. For a field along the polar axis, in whichever sense gives the larger result, the least of the three principal strain coefficients is −1.1 pC/N.", "The remaining notes are on the crystal's structure and ground state.", "The crystal's relaxation began in space group Pc with 36 atoms in the primitive cell, and ended within 0.03 Å of the higher symmetry of space group Fdd2.", "The crystal lies 6 meV per atom above another structure of this formula, a measured one (COD 1528803) in space group I-42d."]}, "run_times": {"this_property": ["r²SCAN+rVV10 finite-difference Γ-point phonons with their ground state (18 atoms, 32 k-points): 2.5 min on 16 vCPUs (Intel Xeon).", "r²SCAN DFPT permittivity and Born charges with their ground state (18 atoms, 32 k-points, further k-points of its own for the field's response): 21 s on 16 vCPUs (AMD EPYC).", "r²SCAN+rVV10 single point with Berry-phase polarisation (18 atoms, 4×4×4 k-mesh): 21 s on 4 vCPUs (AMD EPYC).", "r²SCAN+rVV10 single point with Berry-phase polarisation, 6 runs (18 atoms, 4×4×4 k-mesh): 7 to 14 s each on 16 vCPUs, summing to 59 s.", "Together these used 63 vCPU-minutes."]}}